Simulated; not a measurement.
{"formula": "Hf2N2S", "space_group": "Immm", "property": "lattice thermal conductivity", "of": {"temperature_K": 600}, "method": {"name": "the phonons' Boltzmann equation with three-phonon, four-phonon and isotope scattering, and wave-like tunnelling between branches, on forces from r²SCAN", "program": "The DFT code, phono3py 4.13 and FourPhonon 1.3, with our own scripts for the force constants", "known_error": "In our test of r²SCAN near 300 K on 44 crystals that are bonded in three dimensions, it lay typically 13% above single crystals' measured values and 50% above polycrystals', and one in ten was off by a factor of 2."}, "notes": ["The crystal is taken as perfectly ordered, and any mixing of its elements on one kind of site, as in a solid solution, would usually lower the conductivity, and greatly if their masses differ widely.", "The conductivity is a mean over directions, for the perfect lattice as it is at 0 K, whether or not that survives to this temperature.", "The force constants were fitted to the forces in 138 randomly displaced supercells, with Born charges found by perturbation theory with r²SCAN.", "The strongest bonds set the cubic forces' share, which says little of a loosely held atom.", "The carriers' medians are weighted by the heat that each mode carries, and that of the free path needn't be the product of the other two. These medians follow whichever modes still carry the heat, so more scattering can raise them.", "The carriers' speed along a direction is only its part that way, and the figures that name no direction are of the mean.", "Branches are counted from the lowest at each wavevector.", "The phonons' mesh has 2,550 wavevectors, and a listed mode's share of the heat is that of all its equivalent wavevectors together. The modes nearest Γ also stand for the longer waves that the mesh misses, so their shares, and those of the lowest frequencies, depend on the mesh. The four-phonon rates are sampled at random, so the lifetime and share of a mode that is scattered mostly that way can be far off.", "Tunnelling between branches is in the conductivity, and is left out of the shares of the heat and of the medians.", "The grains' walls are taken to scatter every phonon. The values by axis within one grain have the bulk crystal's tunnelling.", "Wavevectors q are in the reciprocal axes of the conventional cell.", "The values leave out spin–orbit coupling.", "The remaining notes are on the crystal's structure and ground state.", "A real form can lie above another if it is made at high pressure or temperature. DFT can also misrank two forms, as r²SCAN puts rutile above anatase, and hcp Co above bcc.", "The gap in r²SCAN is typically 20 to 30% too narrow, by our tests."], "caution": "The crystal's structure or ground state is in some doubt; see the notes after the results.", "structure": {"cell": {"a": 3.504, "b": 4.13, "c": 11.454}, "sites": [["Hf", "4i", 0, 0, 0.174], ["N", "4j", 0.5, 0, 0.2786], ["S", "2b", 0, 0.5, 0.5]], "relaxed_in": "r²SCAN", "starting_structure": "a calculated one from the Materials Project"}, "values": {"conductivity_W_per_m_K": 7.3, "conductivity_by_axis_W_per_m_K": {"a": 9.2, "b": 8.9, "c": 3.9}, "isotopically_pure_conductivity_W_per_m_K": 7.4, "conductivity_in_100_nm_grains_W_per_m_K": 5.0, "conductivity_by_axis_within_one_100_nm_grain_W_per_m_K": {"a": 6.4, "b": 6.5, "c": 2.2}, "frequency_below_which_heat_is_carried_in_100_nm_grains_cm-1": {"50%": 106, "90%": 526}, "percent_of_heat_by_the_lowest_three_branches_in_100_nm_grains": 52, "lattice_thermal_diffusivity_mm2_per_s": 3.1, "isochoric_heat_capacity_MJ_per_m3_K": 2.33, "heat_carriers": {"median_free_path_nm": 25, "median_speed_km_per_s": 2.9, "median_lifetime_ps": 8.8, "percent_of_heat_capacity_that_carries_half_the_heat": 1.5}, "heat_carriers_along_the_best_direction": {"median_speed_km_per_s": 2.4, "median_lifetime_ps": 7.5, "percent_of_heat_capacity_that_carries_half_the_heat": 1.0}, "heat_carriers_along_the_worst_direction": {"median_speed_km_per_s": 2.0, "median_lifetime_ps": 23, "percent_of_heat_capacity_that_carries_half_the_heat": 0.19}, "frequency_below_which_heat_is_carried_cm-1": {"50%": 64, "90%": 481}, "percent_of_heat_by_frequency_cm-1": {"0 to 100": 64, "100 to 200": 17, "200 to 300": 4, "300 to 400": 0, "400 to 500": 6, "500 to 600": 4, "over 600": 5}, "percent_of_heat_by_branch": {"1": 25, "2": 24, "3": 18, "4": 5, "5": 4, "6": 5, "7 to 15": 20}, "modes_that_carry_the_most_heat": [{"branch": 2, "at": "q = (1/17, 0, 1/5)", "equivalent_wavevectors": 4, "frequency_cm-1": 26, "speed_km_per_s": 3.1, "lifetime_ps": 140, "percent_of_heat": 2.4}, {"branch": 2, "at": "q = (1/17, 0, 0)", "equivalent_wavevectors": 2, "frequency_cm-1": 21, "speed_km_per_s": 3.7, "lifetime_ps": 160, "percent_of_heat": 2.3}, {"branch": 2, "at": "q = (0, 1/15, 0)", "equivalent_wavevectors": 2, "frequency_cm-1": 21, "speed_km_per_s": 3.8, "lifetime_ps": 160, "percent_of_heat": 2.1}, {"branch": 1, "at": "q = (1/17, 0, 1/5)", "equivalent_wavevectors": 4, "frequency_cm-1": 24, "speed_km_per_s": 3.5, "lifetime_ps": 97, "percent_of_heat": 2.1}, {"branch": 3, "at": "q = (1/17, 1/15, 0)", "equivalent_wavevectors": 4, "frequency_cm-1": 47, "speed_km_per_s": 5.8, "lifetime_ps": 34, "percent_of_heat": 2.0}, {"branch": 3, "at": "q = (0, 1/15, 1/5)", "equivalent_wavevectors": 4, "frequency_cm-1": 38, "speed_km_per_s": 4.7, "lifetime_ps": 44, "percent_of_heat": 1.8}, {"branch": 1, "at": "q = (0, 0, 1/5)", "equivalent_wavevectors": 2, "frequency_cm-1": 11, "speed_km_per_s": 1.8, "lifetime_ps": 450, "percent_of_heat": 1.6}, {"branch": 3, "at": "q = (0, 1/15, 0)", "equivalent_wavevectors": 2, "frequency_cm-1": 31, "speed_km_per_s": 5.5, "lifetime_ps": 50, "percent_of_heat": 1.5}], "heat_capacity_weighted_anharmonic_linewidth_percent_of_frequency": 3.5, "cubic_forces_at_classical_thermal_displacements_percent_of_harmonic": 18, "four_phonon_percent_of_heat_carrying_phonons_scattering": 15, "tunnelling_percent_of_conductivity": 3}, "ground_state": {"method": "r²SCAN", "program": "dft", "energy_above_hull_meV_per_atom": 44, "magnetic_order": "none"}, "notes_on_the_results": {"notes": ["The conductivity would be 26% higher without four-phonon scattering, and 2% lower in the relaxation-time approximation.", "Our own correction for the longest sound waves, which phono3py's mesh samples poorly, gives 9% of the conductivity.", "Tunnelling isn't calculated again for the mean values without four-phonon scattering, with one isotope of each element and in grains, but is held at 0.20 W/(m K).", "By the fitted force constants, the lowest optical mode at Γ is 101 cm⁻¹, moving the atoms mostly along b, with 92% of its kinetic energy on S; and the lowest mode of the waves that double the cell, at the zone-boundary point q = (0, 0, 1), is 33 cm⁻¹, moving the atoms mostly along b, with 93% of its kinetic energy on Hf. Under 40 cm⁻¹ the fit can be off by tens of cm⁻¹, and can hide a weak instability.", "A separate calculation of its harmonic spectrum, by frozen waves, found no imaginary mode at its own wavevectors.", "The remaining notes are on the crystal's structure and ground state.", "The crystal lies 44 meV per atom above another structure of this formula, one built by analogy with a form of Zr₂N₂S, in space group P6_3/mmc."]}, "run_times": {"this_property": ["Drawing of randomly displaced supercells: 1 s on 4 vCPUs (Intel Xeon).", "r²SCAN single point, 142 runs: from 9 s (20 atoms, 2×2×2 k-mesh) to 34 s (30 atoms, 12 k-points) on 4 vCPUs (AMD EPYC), summing to 41 min.", "r²SCAN DFPT permittivity and Born charges with their ground state (5 atoms, 200 k-points, further k-points of its own for the field's response): 62 s on 4 vCPUs (AMD EPYC).", "phono3py and FourPhonon, phonon Boltzmann transport with three-phonon scattering and randomly sampled four-phonon processes, after a fit of force constants to given forces (5 atoms, 2,550 three-phonon q-points): 6.2 min on 16 vCPUs (AMD EPYC).", "Together these used 4.5 vCPU-hours."]}}